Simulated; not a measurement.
{"formula": "ScF3", "space_group": "Pm-3m", "property": "lattice thermal conductivity", "of": {"temperature_K": 300}, "method": {"name": "the phonons' Boltzmann equation by relaxation times, with three-phonon and isotope scattering, and wave-like tunnelling between branches, on forces from r²SCAN", "program": "The DFT code and phono3py 4.13, with our own scripts for the force constants", "known_error": "In our tests near 300 K, some in PBEsol, crystals that were too anharmonic for this method or had imaginary modes came out at 0.3 to 4 times the measured value."}, "notes": ["Wavevectors q are in the reciprocal axes of the conventional cell.", "The remaining notes are on the crystal's structure and ground state.", "The gap of a halide in r²SCAN is typically 25 to 35% too narrow, by our tests."], "caution": "Some of these results are doubtful; see the notes after them.", "structure": {"cell": {"a": 4.03}, "sites": [["Sc", "1a", 0, 0, 0], ["F", "3d", 0.5, 0, 0]], "relaxed_in": "r²SCAN", "starting_structure": "a calculated one from the Materials Project"}, "values": {"conductivity_W_per_m_K": null}, "ground_state": {"method": "r²SCAN", "program": "dft", "energy_above_hull_meV_per_atom": 0, "magnetic_order": "none"}, "notes_on_the_results": {"notes": ["The conductivity isn't settled, since the fitted force constants give imaginary phonons, among them one of 30i cm⁻¹ at M (in the Brillouin zone of Pm-3m), with 100% of its kinetic energy on F, so the crystal may be unstable at 0 K in this method, though the error from the fit or the k-points can be as large in a soft mode.", "With the imaginary modes simply left out, phono3py gives 5.2 W/(m K) at 300 K, as a mean over directions. That is by relaxation times and tunnelling, and without four-phonon scattering. It may be far off, and counts as no value. In our test in DFT, five real crystals with modes of up to 110i cm⁻¹ came out at 0.3 to 1.9 times their measured conductivities.", "Its harmonic spectrum, by frozen waves, leaves it unsettled whether any mode is imaginary. The lowest came out at 16i cm⁻¹ at q = (1/2, 1/2, 1/3).", "The remaining notes are on the crystal's structure and ground state.", "The crystal's relaxation began in space group R32 with 4 atoms in the primitive cell, and ended within 0.03 Å of the higher symmetry of space group Pm-3m."]}, "run_times": {"this_property": ["Drawing of randomly displaced supercells: 1 s on 4 vCPUs (Intel Xeon).", "r²SCAN single point, 76 runs: from 5 s (16 atoms, 2×2×2 k-mesh) to 19 s (32 atoms, 12 k-points) on 4 vCPUs (AMD EPYC), summing to 14 min.", "r²SCAN DFPT permittivity and Born charges with their ground state (4 atoms, 128 k-points, further k-points of its own for the field's response): 8 s on 4 vCPUs (AMD EPYC).", "phono3py, harmonic phonons, after a fit of force constants to given forces (4 atoms, 3,375 q-points): 9 s on 16 vCPUs (AMD EPYC).", "phono3py, phonon Boltzmann transport by relaxation times with three-phonon scattering, after a fit of force constants to given forces (4 atoms, 3,375 q-points): 83 s on 16 vCPUs (AMD EPYC).", "Together these used 81 vCPU-minutes."]}}